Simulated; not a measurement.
{"subject": "Diffusion of one Nb adatom on Si(111), with one H on each top Si atom", "series": ["Adatoms on Si(111), with one H on each top Si atom, in which the adatom changes"], "substrate": "The cell has H₁₈Si₅₄ and one adatom, in 11.53 × 11.53 Å at 120°, and is 25.5 Å high. The slab was cut from the bulk crystal, with 3 bilayers and an H-capped back. The lowest bilayer and its H are held. Its lattice constants are r²SCAN+rVV10's. The clean slab was relaxed in each semilocal method, also from one random shake, which found nothing lower by over 0.02 eV.", "method": {"r²SCAN+rVV10": "Plane-wave PAW in the DFT code, with a cutoff of 510 eV (the middle of a smooth one), 2 × 2 k-points centred on Γ, Gaussian smearing of 0.01 eV extrapolated to zero, and a dipole correction. Spin is collinear, with a free moment. Each site and saddle is converged to 0.03 eV/Å on DFT's own forces, and each saddle's DFT curvature along its path is negative or nearly zero, unless a doubt says otherwise. Forces had an SCF tolerance of 1e-6 eV an atom, which is looser than the default. Each energy had the default, and the program's search for lower electronic states.", "rev-vdW-DF2": "Converged in the same way in the same cell, with a cutoff of 510 eV. Its points began at r²SCAN+rVV10's, and it had no search of its own for other sites or paths.", "PBEsol": "Converged in the same way in the same cell, with a cutoff of 510 eV. Its points began at r²SCAN+rVV10's, and it had no search of its own for other sites or paths.", "HSE06+D3(BJ)": "Single points on r²SCAN+rVV10's structures, at 510 eV, with the search for lower electronic states. D3 has its published weights, under which its coefficients can jump along a path, so the barriers are HSE06's without it. Only each route's highest saddle was repeated.", "search": "The learned potential PET-MAD-S v1.6.0 and then PET-OMat-S v1.0.0, corrected to this case's 626 r²SCAN+rVV10 points, proposed the structures. From 8 unlike places it found 18 sites and traced 72 paths between sites. Exchange with the surface's atoms isn't covered. Every energy here is DFT's, but which sites a saddle joins, and the stability of each point in other directions, rest on that corrected potential. Two uncorrected potentials also relaxed starts on and between the surface's caps. DFT tried 2 proposals of theirs, which gave no site under the lowest until then. Further rounds let routes stop at minima beneath the surface that lie above the lowest site, but DFT converged no lower route, so the sites and routes are the earlier rounds'.", "left_out": "The energies have no zero-point or thermal part, and no spin–orbit coupling. The cell is neutral, and the surface has no defects but those named."}, "known_errors": ["Against 87 measured barriers on flat faces, mostly of metals, r²SCAN+rVV10's median error is 26% (0.08 eV), more often too high than too low, which misses our mark of 20%. Between cases that share an adatom or a substrate and differ by over 0.1 eV, it has the right order in 169 of 186 pairs, with a mean error of 47% of the mean difference. The measurements have errors too, and those of different laboratories sometimes differ severalfold. Only 9 of them aren't on metals (Ge(001), Si(001), TiO2(110), graphene), and there the median error is 31% (0.09 eV), or 26% in PBEsol.", "Against 26 measured adsorption energies of metal atoms, nearly all on metals, r²SCAN+rVV10's median error is 26% (0.53 eV; always guessing the measured median gives 15%), and it binds too strongly in 21. That misses our mark of 10%.", "A harder search from other starts, begun on another potential, was made for 19 random cases of this sort (4 slower ones, on the less symmetric faces above all, had not ended, and may do worse). It changed 1 of 18 barriers by over 0.03 eV (+0.12 eV), and 3 more had a value in only one of the searches. Rearranged structures are only met by chance, and it met one over 0.1 eV below the usual search's lowest in 4 of those cases. In one its lowest site was 0.1 eV (3%) lower.", "Thicker or wider slabs of this sort weren't tried with an adatom."], "meanings": "An adsorption energy is from the clean slab and the free atom, and is negative where the atom binds. A barrier for hopping is the highest saddle on the lowest route that was found from the adatom's lowest site to a copy of it, less that site's energy. A structure counts as rearranged, and not as a site, if an atom of the slab has left its place, or if the adatom lies over 2 Å below where it would touch the slab from above (by covalent radii). Hydrogen isn't counted in that height, and at a site the hydrogens may have turned, and one may have left its atom, by up to 4.2 Å.", "doubts": ["Some of these results are doubtful; see the notes after them."], "energies_eV": {"barrier for hopping, in the easiest direction": {"r²SCAN+rVV10": 0.759, "rev-vdW-DF2": 0.775, "PBEsol": 1.283, "HSE06": 0.694}, "adsorption energy": {"r²SCAN+rVV10": -3.389, "rev-vdW-DF2": -3.907, "PBEsol": -4.702, "HSE06+D3(BJ)": -3.497}, "adsorption energy in the rearranged structure": {"r²SCAN+rVV10": -4.124}}, "agreement_between_methods": ["The barrier for hopping spans 0.589 eV among these 4 methods, or 67% of their mean size.", "The adsorption energy spans 1.313 eV among these 4 methods, or 34% of their mean size.", "They agree on the sign of each energy that more than one of them gives."], "routes_in_r²SCAN+rVV10": {"barrier for hopping, in the easiest direction": "Routes of this height span the whole plane. On the corrected potential one of them has 3 moves, of 2.3, 0.1 and 2.3 Å, and advances by (3.8, 0.0) Å. A move of under 0.3 Å is the surface's own rearrangement, such as a dimer's flip."}, "sites_and_saddles_in_r²SCAN+rVV10": {"lowest site": {"nearest_neighbours_A": "1 H at 1.77, 2 H at 1.98, 1 Si at 2.44, 1 Si at 2.45, 1 Si at 2.46, 1 Si at 2.81, 2 Si at 2.85", "height_over_the_clean_slab's_outermost_atom_A": -0.58, "most_displaced_atom_of_the_slab": "H, by 2.83 Å, with its neighbours 1 Nb at 1.77 Å", "adatom's_Hirshfeld_moment_muB": 0.52, "cell's_moment_muB": 1.0, "highest_filled_and_lowest_empty_level_at_the_sampled_k_points_from_the_vacuum_eV": {"r²SCAN+rVV10": [-4.59, -4.23], "HSE06+D3(BJ)": [-4.79, -4.05]}, "atoms_around_the_adatom_A": "Nb 0.00 0.00 0.00; H -0.24 -0.13 1.75; H -1.50 1.17 0.54; H 0.27 -1.89 0.55; Si 0.10 -2.20 -1.06; Si -1.86 1.19 -1.07; Si 2.06 1.19 -0.64; Si -1.90 -1.09 -1.76; Si 0.15 2.28 -1.71; Si 2.05 -1.00 -1.71"}, "saddle of the hop": {"energy_over_the_lowest_site_eV": 0.759, "nearest_neighbours_A": "1 H at 1.75, 1 H at 1.79, 1 Si at 2.51, 1 Si at 2.60, 1 Si at 2.89", "height_over_the_clean_slab's_outermost_atom_A": 0.25, "most_displaced_atom_of_the_slab": "H, by 3.04 Å, with its neighbours 1 Nb at 1.79 Å", "adatom's_Bader_charge_e": 1.38, "adatom's_Hirshfeld_moment_muB": 0.84, "cell's_moment_muB": 1.0, "highest_filled_and_lowest_empty_level_at_the_sampled_k_points_from_the_vacuum_eV": {"r²SCAN+rVV10": [-5.13, -4.46], "HSE06+D3(BJ)": [-5.38, -4.0]}, "adatom's_rough_share_of_the_motion_along_the_path": 0.39, "atoms_around_the_adatom_A": "Nb 0.00 0.00 0.00; H 1.61 -0.22 0.65; H -0.96 0.80 1.29; Si 1.11 1.50 -1.67; Si -0.78 -1.82 -1.69; Si 1.13 -0.72 -2.56; H -2.69 1.49 -0.28; Si -2.72 1.51 -1.78; H 3.05 -1.88 -0.27; Si -0.78 2.60 -2.53; Si -2.70 -0.72 -2.52; Si 3.05 -1.84 -1.76"}, "other site 1": {"energy_over_the_lowest_site_eV": 0.121, "nearest_neighbours_A": "1 H at 1.78, 1 H at 2.12, 1 Si at 2.46, 1 Si at 2.50, 1 Si at 2.54, 1 Si at 2.60, 1 Si at 2.79, 1 Si at 2.89", "height_over_the_clean_slab's_outermost_atom_A": -0.63, "most_displaced_atom_of_the_slab": "H, by 3.12 Å, with its neighbours 1 Nb at 1.78 Å", "adatom's_Hirshfeld_moment_muB": 0.6, "cell's_moment_muB": 1.0, "highest_filled_and_lowest_empty_level_at_the_sampled_k_points_from_the_vacuum_eV": {"r²SCAN+rVV10": [-4.76, -4.25]}, "atoms_around_the_adatom_A": "Nb 0.00 0.00 0.00; H -0.72 0.15 1.62; H 0.11 -2.06 0.49; Si -1.78 1.68 -0.24; Si 2.07 1.17 -0.78; Si 0.14 -2.30 -1.08; Si -1.72 -0.99 -1.68; Si 0.14 2.27 -1.61; Si 2.08 -1.05 -1.70; H -1.88 2.85 0.71"}, "other site 2": {"energy_over_the_lowest_site_eV": 0.379, "nearest_neighbours_A": "3 H at 2.06, 3 Si at 2.41, 3 Si at 2.81", "height_over_the_clean_slab's_outermost_atom_A": -0.69, "most_displaced_atom_of_the_slab": "H, by 0.28 Å", "adatom's_Hirshfeld_moment_muB": 0.73, "cell's_moment_muB": 1.0, "highest_filled_and_lowest_empty_level_at_the_sampled_k_points_from_the_vacuum_eV": {"r²SCAN+rVV10": [-4.09, -3.82]}, "atoms_around_the_adatom_A": "Nb 0.00 0.00 0.00; H -1.69 0.96 0.69; H 1.68 0.98 0.69; H 0.01 -1.94 0.69; Si 0.00 -2.24 -0.91; Si 1.94 1.12 -0.91; Si -1.94 1.12 -0.91; Si -1.98 -1.14 -1.64; Si 0.00 2.29 -1.64; Si 1.98 -1.14 -1.64"}, "rearranged structure": {"energy_over_the_lowest_site_eV": -0.735, "place": "beneath the surface", "nearest_neighbours_A": "1 Si at 2.44, 3 Si at 2.45, 1 Si at 2.72, 2 Si at 2.74, 2 Si at 2.77, 1 Si at 2.78", "height_over_the_clean_slab's_outermost_atom_A": -6.08, "most_displaced_atom_of_the_slab": "Si, by 0.13 Å", "adatom's_Bader_charge_e": 0.65, "adatom's_Hirshfeld_moment_muB": 0.22, "cell's_moment_muB": 0.5, "atoms_around_the_adatom_A": "Nb 0.00 0.00 0.00; Si 0.00 2.33 0.74; Si 0.00 0.00 -2.45; Si 2.03 -1.15 0.74; Si -2.03 -1.15 0.74; Si 0.00 -2.25 1.52; Si 1.97 1.13 1.53; Si -1.97 1.13 1.53; Si 1.92 -1.11 -1.66; Si -1.92 -1.11 -1.66; Si 0.00 2.22 -1.66; H 0.00 0.00 -3.94"}}, "clean_surface": {"band_edges_on_a_Γ_centred_3x3_mesh_from_the_vacuum_eV": {"r²SCAN+rVV10": [-4.92, -3.63], "HSE06+D3(BJ)": [-5.15, -3.44]}, "the_same_at_the_k_points_of_the_adatom's_runs,_which_can_miss_the_edges": {"r²SCAN+rVV10": [-4.92, -3.63], "HSE06+D3(BJ)": [-5.15, -3.44]}}, "free_atom": {"moment_muB": {"r²SCAN+rVV10": 5.0, "rev-vdW-DF2": 5.0, "PBEsol": 5.0, "HSE06+D3(BJ)": 5.0}, "has_fractional_occupations_in": ["rev-vdW-DF2", "PBEsol"]}, "notes_on_the_results": {"doubts": ["The search in r²SCAN+rVV10 ended with a site or path that DFT hadn't converged and that might change a barrier.", "The search in r²SCAN+rVV10 stopped at its limit of paths or time, with rival routes untraced, so a barrier may be too high, and the direction that is called the easiest is only the easiest that was found.", "In r²SCAN+rVV10 the routes are those of an earlier round of the search. The last round's corrected potential lost one of them, or put its site or top at a point that DFT hadn't converged, within 0.1 eV.", "r²SCAN+rVV10 converged on a lower saddle than the one given, which the search's last paths don't include, so it may have missed a lower route.", "r²SCAN+rVV10 converged on a lower minimum than the one given, which the search's last paths don't include, so it may have missed a lower site.", "The search met a structure in which the atom has gone beneath the surface, or displaced or reacted with its atoms, and which is 0.73 eV lower in r²SCAN+rVV10. So any barriers are those of a metastable adatom, and the barrier to that structure, which wasn't calculated, may be lower.", "In r²SCAN+rVV10 a path between sites that is lower than the hop leads down into a rearranged structure, on the corrected potential. It wasn't counted as a hop, so the atom may well sink or react before it hops, and no rates are given.", "At the lowest site one Si–H bond has gone from 1.50 to 3.57 Å, with that H 1.77 Å from the adatom. So the adsorption energy includes a partial or whole reaction with the surface, and a hop may break and remake such bonds. Routes on which the atom carries that H away weren't counted, and may be far easier.", "In r²SCAN+rVV10 the rearranged structure has partly filled or nearly touching levels, so the energy and moment there may depend on the cell and the k-mesh, and no polaron was sought."]}, "run_times": ["r²SCAN+rVV10 relaxation of a clean slab (72 atoms): 49 s on 16 vCPUs (AMD EPYC).", "search for sites and paths on the learned potential PET-MAD-S v1.6.0 (73 atoms): 1,357 s on 8 vCPUs (AMD EPYC).", "r²SCAN+rVV10 single points that steer the search in the DFT code, 72 runs (73 atoms): 51 to 343 s each on 16 vCPUs (AMD EPYC, AMD EPYC 9755, Intel Xeon, Intel Xeon 6975P-C, Intel Xeon Platinum 8488C).", "search for sites and paths on the learned potential PET-OMat-S v1.0.0, corrected to the DFT points so far, 24 runs (73 atoms): 1,591 to 9,393 s each on 16 vCPUs (AMD EPYC, Intel Xeon).", "r²SCAN+rVV10 points that settle a minimum, and its search for lower states, in the DFT code, 5 runs (73 atoms): 255 to 863 s each on 16 vCPUs (AMD EPYC, Intel Xeon).", "r²SCAN+rVV10 points that settle a saddle, and its search for lower states, in the DFT code, 7 runs (73 atoms): 117 to 1,083 s each on 16 vCPUs (AMD EPYC, Intel Xeon).", "search for sites between the caps, on the learned potential PET-MAD-S v1.6.0 (73 atoms): 66 s on 16 vCPUs (Intel Xeon).", "search for sites between the caps, on the learned potential PET-OMat-S v1.0.0 (73 atoms): 142 s on 16 vCPUs (AMD EPYC).", "r²SCAN+rVV10 single points that steer the search in the DFT code, 111 runs (73 atoms): 9 to 44 s each on one H100.", "r²SCAN+rVV10 points that settle a saddle, and its search for lower states, in the DFT code, 27 runs (73 atoms): 30 to 172 s each on one H100.", "r²SCAN+rVV10 points that settle a minimum, and its search for lower states, in the DFT code, 9 runs (73 atoms): 28 to 74 s each on one H100.", "r²SCAN+rVV10 single point of a clean slab, with the search for lower states, in the DFT code (72 atoms): 60 s on 16 vCPUs (AMD EPYC).", "r²SCAN+rVV10 states of a free atom in the DFT code (1 atoms): 89 s on 8 vCPUs (AMD EPYC).", "r²SCAN+rVV10 single point of a clean slab, for its band edges, in the DFT code (72 atoms): 6 s on one H200.", "rev-vdW-DF2 relaxation of a clean slab, 2 runs (72 atoms): 23 to 64 s each on 16 vCPUs (AMD EPYC).", "rev-vdW-DF2 single point of a clean slab, with the search for lower states, in the DFT code (72 atoms): 39 s on 16 vCPUs (AMD EPYC).", "rev-vdW-DF2 states of a free atom in the DFT code (1 atoms): 48 s on 8 vCPUs (AMD EPYC).", "rev-vdW-DF2 points that settle a minimum, and its search for lower states, in the DFT code, 2 runs (73 atoms): 24 to 39 s each on one H100.", "rev-vdW-DF2 points that settle a saddle, and its search for lower states, in the DFT code (73 atoms): 42 s on one H100.", "PBEsol relaxation of a clean slab, 2 runs (72 atoms): 12 to 44 s each on 16 vCPUs (AMD EPYC).", "PBEsol single point of a clean slab, with the search for lower states, in the DFT code (72 atoms): 54 s on 16 vCPUs (AMD EPYC).", "PBEsol states of a free atom in the DFT code (1 atoms): 17 s on 8 vCPUs (AMD EPYC).", "PBEsol points that settle a minimum, and its search for lower states, in the DFT code, 2 runs (73 atoms): 25 to 33 s each on one H100.", "PBEsol points that settle a saddle, and its search for lower states, in the DFT code (73 atoms): 33 s on one H100.", "HSE06+D3(BJ) single point of a clean slab, with the search for lower states, in the DFT code (72 atoms): 23 s on one H100.", "HSE06+D3(BJ) states of a free atom in the DFT code (1 atoms): 251 s on 8 vCPUs (AMD EPYC).", "HSE06+D3(BJ) single point of a clean slab, for its band edges, in the DFT code (72 atoms): 10 s on one H100.", "HSE06+D3(BJ) single points, with the search for lower states, in the DFT code (73 atoms): 57 s on one H100."]}